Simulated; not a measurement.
{"material": "amorphous In₇₇Sn₂₃ oxide", "nominal_atomic_percent": {"In": 29.45, "O": 61.76, "Sn": 8.8}, "how_its_cells_were_made": "The learned potential PET-MAD-S 1.6 cooled 6 melts of about 102 atoms (starting temperature 3500 to 3700 K) at 78 to 240 K/ps, with its pressure corrected to DFT's, to 45% of their starting temperature, and then to 300 K in a few ps. VASP, in r²SCAN+rVV10 without spin, then relaxed each glass's atoms and volume at 0 K. Springs kept the hot anions from pairing. So fast a quench leaves more disorder than a real glass has, and the composition may really crystallise or unmix.", "cell": "Number 2 of 6. One cell's values scatter about the glass's.", "atoms_in_the_cell": {"In": 30, "O": 63, "Sn": 9}, "structure": {"method": "A learned potential's quench, last relaxed in r²SCAN+rVV10 by our DFT code.", "cubic_cell_side_angstrom": 11.13, "positions_angstrom": {"In": [[2.74, 3.1, 9.82], [0.49, 9.23, 1.41], [6.77, 2.88, 3.77], [5.31, 5.5, 5.12], [2.87, 8.41, 3.78], [3.13, 11.0, 0.77], [8.71, 9.03, 7.06], [5.44, 8.71, 5.5], [8.91, 9.67, 3.68], [1.23, 2.14, 1.98], [5.84, 9.83, 10.64], [9.71, 6.52, 2.19], [3.21, 7.72, 0.01], [9.21, 0.3, 1.0], [10.16, 3.13, 10.9], [8.81, 5.67, 9.24], [8.54, 5.78, 5.46], [1.13, 10.18, 6.59], [5.77, 6.87, 8.39], [9.62, 1.32, 5.77], [1.81, 4.32, 4.43], [0.27, 0.25, 9.52], [10.81, 3.88, 7.76], [6.38, 7.51, 2.69], [7.36, 4.78, 0.83], [3.66, 0.91, 4.43], [3.65, 9.41, 8.33], [0.12, 8.27, 9.03], [2.58, 6.14, 7.6], [1.14, 5.37, 0.03]], "O": [[9.76, 1.18, 10.29], [1.21, 3.13, 0.12], [0.99, 2.13, 8.57], [10.77, 4.85, 1.51], [8.39, 8.17, 2.03], [7.01, 4.19, 5.7], [10.1, 2.22, 1.68], [2.03, 6.38, 4.74], [5.28, 0.39, 0.96], [6.19, 1.8, 6.71], [9.11, 2.59, 7.4], [8.77, 2.53, 4.31], [1.66, 9.94, 8.64], [0.56, 1.01, 6.07], [10.44, 9.99, 7.87], [4.25, 10.08, 4.03], [2.54, 9.0, 1.77], [5.61, 1.21, 3.83], [9.14, 7.78, 8.9], [6.3, 2.22, 9.29], [0.42, 2.85, 3.88], [0.08, 7.7, 2.93], [3.87, 1.29, 10.13], [2.88, 6.1, 1.14], [3.24, 0.44, 6.76], [3.76, 9.59, 10.51], [10.72, 4.77, 9.64], [8.88, 10.58, 5.59], [8.31, 4.84, 2.73], [5.11, 4.2, 3.54], [10.36, 5.44, 4.37], [10.4, 10.49, 2.48], [2.3, 5.07, 9.38], [1.17, 9.12, 4.86], [1.12, 7.47, 10.7], [9.45, 5.37, 7.24], [4.33, 3.69, 0.16], [8.27, 3.87, 10.39], [6.78, 8.2, 7.05], [6.58, 7.88, 10.11], [8.77, 6.42, 0.16], [5.75, 5.95, 1.37], [3.03, 2.71, 5.14], [9.5, 7.88, 5.4], [6.97, 6.66, 4.55], [6.9, 5.1, 8.45], [0.85, 7.31, 7.2], [7.82, 10.26, 10.9], [3.82, 7.39, 9.06], [3.69, 2.86, 7.94], [1.11, 0.1, 0.34], [5.57, 9.06, 1.57], [3.61, 8.65, 6.43], [6.7, 2.87, 1.5], [7.84, 0.13, 2.55], [2.72, 0.88, 2.55], [10.31, 9.26, 10.89], [4.59, 7.26, 3.96], [5.43, 10.5, 8.56], [4.52, 5.83, 6.94], [2.51, 3.88, 2.53], [6.82, 9.3, 4.07], [1.37, 4.18, 6.61]], "Sn": [[4.88, 1.23, 8.1], [5.57, 2.14, 0.02], [5.96, 10.66, 2.78], [0.26, 7.27, 5.04], [2.11, 2.21, 6.83], [7.18, 3.29, 7.57], [9.93, 3.67, 3.11], [8.46, 8.37, 10.86], [4.15, 4.75, 1.86]]}}, "density": {"method": "The volume that VASP's r²SCAN+rVV10 gave after the learned potential's quench.", "known_error": "It was 4% from the measured density (root mean square) in 45 oxide glasses and dense films.", "g_per_cm3": 6.65}, "thermal_conductivity": {"method": "Calculated by the harmonic theory of Allen and Feldman, in r²SCAN+rVV10 without spin, by our plane-wave PAW DFT code. That relaxed the cell's atoms again at its volume, to 0.003 eV/Å, and found its force constants by perturbation theory, at 500 eV and Γ. They were interpolated to 4×4×4 wavevectors, with the long-ranged forces of the Born charges. A mode's diffusivity sums its couplings to the others by the heat flux, and we gave that sum's delta function a Gaussian's standard deviation of 0.98 meV, which is four spacings of the lower half of the modes. The modes have Bose–Einstein statistics, and the structure is frozen at every temperature. Anharmonicity, the long free paths of sound waves, any electrons' heat and a film's interfaces are left out.", "known_error": "It usually reads low, and it failed its check on films. For about 55 bulk oxide glasses at room temperature, it gave a median 0.8 of the measured value, and 0.65 to 1.1 for eight in ten. About a quarter of those were measured as diffusivities, which we multiplied by our own heat capacities. For 19 oxide and nitride films the median was 0.8 too, but that range was 0.5 to 1.6, and it predicted the changes between one laboratory's films no better than assuming none. In–Zn and In–Ga–Zn oxides read 0.45 to 0.75, and no oxide of Hf or Zr could be checked. Other temperatures are nearly unchecked, and the cold values can be much lower still, as Si₃N₄'s was at 100 K.", "cautions": ["Some of these results are doubtful; see the notes after them."], "at_300_k_w_per_m_k": 0.692, "along_x_y_and_z_at_300_k_w_per_m_k": [0.719, 0.706, 0.65], "by_temperature_w_per_m_k": {"100 K": 0.403, "150 K": 0.518, "200 K": 0.598, "250 K": 0.653, "300 K": 0.692, "400 K": 0.738, "500 K": 0.763, "600 K": 0.778}, "notes_on_the_results": {"cautions": ["In this cell, some interpolated modes away from Γ are imaginary, and are left out."]}}, "dielectric_response": {"method": "Perturbation theory in r²SCAN+rVV10 by our DFT code, on a shifted 2×2×2 mesh, with the ions' part from the harmonic modes at Γ. One soft mode can dominate that part in a cell.", "known_error": "These weren't themselves checked against measurements. In 356 oxide cells both constants were a median 2% above those of a method in VASP, whose static constant erred by about 25% against measured oxides. That one was 1.6 to 1.8 times too high for five of nine films with much La or Zr, and only 0.4 to 0.6 of the four highest measured constants, those of Nb₂O₅, SrTa₂O₆, LaLuO₃ and a bismuth borate.", "electronic_dielectric_constant": 4.45, "static_dielectric_constant": 16.1, "mean_born_charges_e": {"In": 3.26, "O": -2.11, "Sn": 3.94}}, "notes_on_the_results": {"remarks": ["2 of the 6 melts showed Bragg peaks at first, and ended amorphous only when cooled again, faster."]}, "run_times": ["r²SCAN+rVV10 relaxation, perturbation theory with a field and Allen–Feldman sums in our DFT code (102 atoms): 784 s on 16 vCPUs (AMD EPYC)."]}